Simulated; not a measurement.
{"formula": "Rb2H2Cl3F", "space_group": "Fmm2", "property": "refractive index and optical absorption", "method": {"name": "r²SCAN by independent particles, moved to HSE06's gap, without excitons, local fields, phonons or spin–orbit coupling", "program": "dft", "known_error": "In our tests on 54 crystals with direct gaps over 1.2 eV, it missed the refractive index measured below the gap by 3% on average, while Abbe numbers were about a quarter too high, and absorption near the edge was often only half the measured."}, "notes": ["The onsets rest on HSE06's gap, which is too narrow in such halides, and leave out excitons, which lower a real edge and so take back part of that error. In our tests on five, that gap lay from 1.5 eV under the measured edge of absorption to 0.3 above it.", "The remaining notes are on the crystal's structure and ground state.", "The gap of a halide in r²SCAN is typically 25 to 35% too narrow, by our tests."], "values": {"refractive_index_at_long_wavelengths": 1.54, "electronic_permittivity": 2.39, "refractive_index_at_589_nm": 1.56, "refractive_index_at_589_nm_by_polarisation": {"along a": 1.51, "along b": 1.62, "along c": 1.54}, "birefringence_at_long_wavelengths": 0.104, "birefringence_at_589_nm": 0.111, "abbe_number": 51, "onset_of_direct_absorption_at_1_per_μm_eV": 6.44, "onset_above_band_gap_eV": 0.28, "onset_of_direct_absorption_at_10_per_μm_eV": 7.54, "direct_absorption_at_589_nm_per_μm": 0, "efficiency_of_an_ideal_solar_cell_0.5_μm_thick_by_direct_absorption_percent": 0.0}, "structure": {"cell": {"a": 8.18, "b": 9.724, "c": 9.855}, "sites": [["Rb", "8b", 0.25, 0.25, 0], ["H", "4a", 0, 0, 0.2007], ["H", "4a", 0, 0, 0.7468], ["Cl", "4a", 0, 0, 0.3897], ["Cl", "8c", 0, 0.1593, 0.7505], ["F", "4a", 0, 0, 0.1006]], "relaxed_in": "r²SCAN", "starting_structure": "a calculated one from the Open Quantum Materials Database"}, "ground_state": {"method": "r²SCAN", "program": "dft", "energy_above_hull_meV_per_atom": 15, "magnetic_order": "none"}, "notes_on_the_results": {"notes": ["Every transition is moved up by 0.66 eV, which makes the least direct gap 6.16 eV, as in HSE06. That is also its band gap.", "The transition across r²SCAN's least direct gap, at Γ, is allowed: its Kane energy 2|p|²/m is 1.11 eV, as a mean over polarisations (0.00 along a, 3.3 along b and 0.00 along c).", "Some polarisation reaches 1 per μm at 6.20 eV, and at 6.77 eV all of them do, a spread of 0.57 eV. By axis, it is first reached at 6.60 eV along a, 6.20 eV along b and 6.77 eV along c.", "Up to 13 eV, the mean ε₂, smoothed by 0.1 eV, has peaks of 3.0 at 8.7 eV, 3.2 at 9.4 eV and 2.4 at 11.9 eV."]}, "run_times": {"this_property": ["HSE06 single point with band energies (8 atoms, 3×3×3 k-mesh, bands at 4 k-points): 9 s on 16 vCPUs (Intel Xeon).", "r²SCAN single point with independent-particle optics (8 atoms, 105 k-points, 64 bands, k·p interpolation between the k-points): 37 s on 4 vCPUs (AMD EPYC).", "r²SCAN single point with independent-particle optics (8 atoms, 105 k-points, 1 k-point for the optics, 24 empty bands): 15 s on 4 vCPUs (Intel Xeon).", "Together these used 5.9 vCPU-minutes."]}}